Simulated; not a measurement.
{"formula": "La8Ru3Ir", "space_group": "Cm", "property": "Bader charges", "method": {"name": "r²SCAN, with Bader's analysis of the density", "program": "our DFT code", "known_error": "In our tests on over 100 crystals, our DFT code's and VASP's mean charges of an element differed by 0.01 e in the median, and by about 0.3 e at most, in perchlorates, where our DFT code's match a calculation with all the electrons."}, "notes": ["Sites are numbered by element in the order of the structure's list, and are given only where an element's atoms differ by 0.05 e or more.", "A Bader charge is not an oxidation state: in a salt it's usually smaller, and in an alloy it also counts how the atoms share the space.", "Our own script averages the atoms' charges, and gives any maximum of the density on a bond between two like atoms of a non-metal or metalloid to those atoms.", "Electrons between the atoms, as in an electride, count as an atom's unless the density has a maximum there.", "The values leave out spin–orbit coupling."], "structure": {"cell": {"a": 17.304, "b": 5.651, "c": 9.196, "beta": 108.26}, "sites": [["La", "2a", 0, 0, 0], ["La", "2a", 0.0977, 0, 0.6662], ["La", "2a", 0.2064, 0, 0.355], ["La", "2a", 0.3081, 0, 0.005], ["La", "2a", 0.428, 0, 0.676], ["La", "2a", 0.5345, 0, 0.3202], ["La", "2a", 0.774, 0, 0.6951], ["La", "2a", 0.8828, 0, 0.3424], ["Ru", "2a", 0.0549, 0, 0.3038], ["Ru", "2a", 0.2571, 0, 0.7226], ["Ru", "2a", 0.953, 0, 0.7141], ["Ir", "2a", 0.3642, 0, 0.323]], "relaxed_in": "r²SCAN", "starting_structure": "a calculated one from the Alexandria database"}, "values": {"mean_charges_e": {"La": 0.92, "Ru": -1.78, "Ir": -2.04}, "charges_of_unlike_sites_e": {"La1": 0.76, "La2": 0.94, "La3": 0.98, "La4": 0.8, "La5": 1.14, "La6": 0.82, "La7": 0.74, "La8": 1.19, "Ru1": -1.81, "Ru2": -1.78, "Ru3": -1.75}, "mean_basin_volumes_Å3": {"La": 35.7, "Ru": 34.7, "Ir": 37.5}}, "ground_state": {"method": "r²SCAN", "program": "our DFT code", "energy_above_hull_meV_per_atom": 87, "magnetic_order": "none"}, "run_times": {"this_property": ["Our DFT code, r²SCAN single point with Bader charges (12 atoms, 225 k-points): 42 s on 16 vCPUs (Intel Xeon)."]}}